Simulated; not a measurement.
{"formula": "Mg2CoH4", "space_group": "Cmcm", "property": "electric field gradients and quadrupole couplings", "method": {"name": "r²SCAN", "program": "dft", "known_error": "In our tests on 74 crystals, none a known magnet or with a U, 83 quadrupole couplings lay typically 10% from the measured ones, but small ones can be far off, and in four salts with nearly degenerate d orbitals Fe's Mössbauer splittings were mostly 1.6 to 3 times too large."}, "notes": ["The gradients are for atoms at rest. Vzz is the tensor's principal value of largest size. A coupling is the size of eQVzz/h, for the isotope's tabulated quadrupole moment Q (Stone, IAEA, INDC(NDS)-0833, 2021). A site's number counts its element's sites in the structure's order.", "The gradients are those of the magnetic state, whose order, uneven filling of the orbitals or slight distortion can give a site a gradient or an asymmetry that the structure's symmetry forbids. Where it makes a site's atoms differ, the largest is given. An NQR line leaves out the hyperfine field of that order, which would split it.", "Our tests had no ²H.", "The remaining notes are on the crystal's structure and ground state.", "r²SCAN can choose the wrong magnetic order, or give one to a crystal that really has none.", "r²SCAN puts the magnetic metals Cr, Fe and Co too low in energy beside many of their compounds, so this crystal's energy above the hull may be too high."], "caution": "The crystal's structure or ground state is in some doubt; see the notes after the results.", "structure": {"cell": {"a": 6.652, "b": 8.179, "c": 4.723}, "sites": [["Mg", "8g", 0.2139, 0.139, 0.25], ["Co", "4c", 0, 0.8584, 0.25], ["H", "8f", 0, 0.2767, 0.5112], ["H", "8g", 0.2319, 0.8933, 0.25]], "relaxed_in": "r²SCAN", "starting_structure": "a calculated one, made by putting other elements into a structure from the Materials Project or the Crystallography Open Database and relaxing it with the learned potential PET-OMat"}, "values": {"sites": {"Mg": {"Vzz_1e21_V_per_m2": -2.0, "asymmetry": 0.64, "isotope": "25Mg", "quadrupole_coupling_size_MHz": 9.64, "highest_NQR_line_MHz": 2.71}, "Co": {"Vzz_1e21_V_per_m2": -1.78, "asymmetry": 0.58, "Vzz_axis": "along a (towards a neighbouring H)", "isotope": "59Co", "quadrupole_coupling_size_MHz": 18.0, "highest_NQR_line_MHz": 3.73}, "H1": {"Vzz_1e21_V_per_m2": 0.72, "asymmetry": 0.08, "isotope": "2H", "quadrupole_coupling_size_MHz": 0.05, "highest_NQR_line_MHz": 0.039}, "H2": {"Vzz_1e21_V_per_m2": 0.74, "asymmetry": 0.62, "isotope": "2H", "quadrupole_coupling_size_MHz": 0.051, "highest_NQR_line_MHz": 0.046}}}, "ground_state": {"method": "r²SCAN", "program": "dft", "energy_above_hull_meV_per_atom": 37, "magnetic_order": "antiferromagnetic"}, "notes_on_the_results": {"notes": ["By Löwdin's projections, Co's d orbitals hold 8.19 electrons, and dxy + dx²−y² − (dxz + dyz)/2 − dz² is +0.07, with z along the axis of Vzz. These counts move charge from anions to cations, so they compare only between sites with like neighbours, and to about 0.03 electron. A positive imbalance makes Vzz more positive, but uneven p orbitals, which aren't counted, often outweigh it.", "The remaining notes are on the crystal's structure and ground state.", "Without a U, the gap in r²SCAN of a compound with moments on an open d shell can be several times too narrow."]}, "run_times": {"this_property": ["r²SCAN single point with electric field gradients (28 atoms, 144 k-points, spin-polarised): 16 s on 16 vCPUs (Intel Xeon).", "r²SCAN single point (28 atoms, 144 k-points, spin-polarised): 25 s on 16 vCPUs (Intel Xeon).", "Together these used 11 vCPU-minutes."]}}